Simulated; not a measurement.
{"series": "Fluorite oxides with 2 Y on cation sites and 1 anion vacancy, in a cell of 32 formula units, stress-free", "what_changes": "the host", "about": "These values are gathered from the members' own records, and the series may have further members that aren't given here. A pair of members is compared in the methods that have both. The methods disagree on it if two put it in opposite orders, each by more than any stated margin, and it's otherwise too close to tell if one is within that margin. Signs are counted likewise. A percentage is null where the mean size is within the margin. Agreement between methods doesn't show that they're right.", "quantities": [{"quantity": "the monoclinic (P2₁/c) phase's energy over the polar phase's, in meV per formula unit", "methods_and_checks": ["DFT, from structures that the learned potential PET-MAD proposed. Each semilocal functional has its own relaxations, and any other method is a single point on those of r²SCAN+rVV10. The nearest checks against measurements follow, for r²SCAN+rVV10. The tetragonal phase's energy over the monoclinic's at 0 K, against the heats of that change in hot HfO2 and ZrO2: 28% too high on 2 values (mark 30%); the change is 98% off. This missed our marks. Whether the dopants with which one lab found a high remanent polarisation (Y, La, Sr, Ba, Nd, Sm and Er) favour polar over monoclinic HfO2, at 6.25%, more than those with a low one (Al, Ga, In, Mg, Co and Ni): 42 of 42 pairs go the right way. This met our marks. The order within either group wasn't tested. Which way HfO2's phases move with more Y, Sr, Ba, Mg or Ce, against experiment: 5 of 6 go the right way. This met our marks. The wrong one is Mg's."], "members": [{"member": "Hf0.5Zr0.5O2", "r²SCAN+rVV10": -28.1, "r²SCAN": -45.9, "PBEsol": -46.0, "LDA": -32.3, "HSE06": -59.2}, {"member": "HfO2", "r²SCAN+rVV10": -33.4, "r²SCAN": -50.0, "PBEsol": -49.6, "LDA": -38.1, "HSE06": -58.9}, {"member": "ZrO2", "r²SCAN+rVV10": -25.3, "r²SCAN": -42.3, "PBEsol": -43.8, "LDA": -29.2, "HSE06": -56.9}, {"member": "Hf0.25Zr0.75O2", "r²SCAN+rVV10": -27.6, "r²SCAN": -45.1, "PBEsol": -45.9, "LDA": -31.5, "HSE06": -59.5}], "agreement": {"margin": 2.0, "all methods": {"on_each_member's_sign": {"agree": 4, "disagree": 0}, "on_each_pair's_order": {"agree": 2, "disagree": 0, "too_close_to_tell": 4}}, "r²SCAN against r²SCAN+rVV10": {"on_each_member's_sign": {"agree": 4, "disagree": 0}, "on_each_pair's_order": {"agree": 5, "disagree": 0, "too_close_to_tell": 1}, "mean_difference": -17.2, "mean_absolute_difference_as_percent_of_the_mean_size": 60.2, "mean_absolute_difference_in_changes_between_members_as_percent_of_their_mean_size": 16.5}, "PBEsol against r²SCAN+rVV10": {"on_each_member's_sign": {"agree": 4, "disagree": 0}, "on_each_pair's_order": {"agree": 5, "disagree": 0, "too_close_to_tell": 1}, "mean_difference": -17.7, "mean_absolute_difference_as_percent_of_the_mean_size": 62.0, "mean_absolute_difference_in_changes_between_members_as_percent_of_their_mean_size": 29.4}, "LDA against r²SCAN+rVV10": {"on_each_member's_sign": {"agree": 4, "disagree": 0}, "on_each_pair's_order": {"agree": 5, "disagree": 0, "too_close_to_tell": 1}, "mean_difference": -4.17, "mean_absolute_difference_as_percent_of_the_mean_size": 14.6, "mean_absolute_difference_in_changes_between_members_as_percent_of_their_mean_size": 10.9}, "HSE06 against r²SCAN+rVV10": {"on_each_member's_sign": {"agree": 4, "disagree": 0}, "on_each_pair's_order": {"agree": 2, "disagree": 0, "too_close_to_tell": 4}, "mean_difference": -30.0, "mean_absolute_difference_as_percent_of_the_mean_size": 105.0, "mean_absolute_difference_in_changes_between_members_as_percent_of_their_mean_size": 79.4}}}, {"quantity": "the tetragonal (P4₂/nmc) phase's energy over the polar phase's, in meV per formula unit", "methods_and_checks": ["DFT, from structures that the learned potential PET-MAD proposed. Each semilocal functional has its own relaxations, and any other method is a single point on those of r²SCAN+rVV10. The nearest checks against measurements follow, for r²SCAN+rVV10. The tetragonal phase's energy over the monoclinic's at 0 K, against the heats of that change in hot HfO2 and ZrO2: 28% too high on 2 values (mark 30%); the change is 98% off. This missed our marks. Whether the dopants with which one lab found a high remanent polarisation (Y, La, Sr, Ba, Nd, Sm and Er) favour polar over monoclinic HfO2, at 6.25%, more than those with a low one (Al, Ga, In, Mg, Co and Ni): 42 of 42 pairs go the right way. This met our marks. The order within either group wasn't tested. Which way HfO2's phases move with more Y, Sr, Ba, Mg or Ce, against experiment: 5 of 6 go the right way. This met our marks. The wrong one is Mg's."], "members": [{"member": "Hf0.5Zr0.5O2", "r²SCAN+rVV10": 19.3, "r²SCAN": 24.9, "PBEsol": 18.1, "LDA": 1.6, "HSE06": 22.7}, {"member": "HfO2", "note": "Its own record lists a doubt. Of the Hf and Zr that could have eight bonds in the tetragonal cell, fewer keep them in r²SCAN (42%) than in r²SCAN+rVV10 (99%). So that cell has distorted there, and part of the difference between the functionals is one of structure.", "r²SCAN+rVV10": 40.8, "PBEsol": 37.5, "LDA": 25.6, "HSE06": 39.2}, {"member": "ZrO2", "r²SCAN+rVV10": -2.8, "r²SCAN": 3.9, "PBEsol": -2.4, "LDA": -22.9, "HSE06": 4.4}, {"member": "Hf0.25Zr0.75O2", "r²SCAN+rVV10": 9.1, "r²SCAN": 15.2, "PBEsol": 8.4, "LDA": -9.7, "HSE06": 13.7}]}, {"quantity": "the polar phase's gap, in eV", "methods_and_checks": ["DFT, from structures that the learned potential PET-MAD proposed. Each semilocal functional has its own relaxations, and any other method is a single point on those of r²SCAN+rVV10. The gap counts a defect's level. The nearest checks against measurements follow. The HSE06 gap, against a film of Hf0.5Zr0.5O2: 6% too high on 1 value (mark 10%). This met our marks."], "members": [{"member": "Hf0.5Zr0.5O2", "r²SCAN+rVV10": 3.79, "r²SCAN": 3.87, "PBEsol": 3.39, "LDA": 3.35, "HSE06": 4.9}, {"member": "HfO2", "r²SCAN+rVV10": 3.83, "r²SCAN": 3.91, "PBEsol": 3.42, "LDA": 3.38, "HSE06": 4.94}, {"member": "ZrO2", "r²SCAN+rVV10": 3.73, "r²SCAN": 3.81, "PBEsol": 3.34, "LDA": 3.31, "HSE06": 4.83}, {"member": "Hf0.25Zr0.75O2", "r²SCAN+rVV10": 3.8, "r²SCAN": 3.87, "PBEsol": 3.4, "LDA": 3.37, "HSE06": 4.91}], "agreement": {"margin": 0.03, "all methods": {"on_each_member's_sign": {"agree": 4, "disagree": 0}, "on_each_pair's_order": {"agree": 3, "disagree": 0, "too_close_to_tell": 3}}, "r²SCAN against r²SCAN+rVV10": {"on_each_member's_sign": {"agree": 4, "disagree": 0}, "on_each_pair's_order": {"agree": 4, "disagree": 0, "too_close_to_tell": 2}, "mean_difference": 0.0775, "mean_absolute_difference_as_percent_of_the_mean_size": 2.0, "mean_absolute_difference_in_changes_between_members_as_percent_of_their_mean_size": 9.7}, "PBEsol against r²SCAN+rVV10": {"on_each_member's_sign": {"agree": 4, "disagree": 0}, "on_each_pair's_order": {"agree": 3, "disagree": 0, "too_close_to_tell": 3}, "mean_difference": -0.4, "mean_absolute_difference_as_percent_of_the_mean_size": 10.6, "mean_absolute_difference_in_changes_between_members_as_percent_of_their_mean_size": 19.4}, "LDA against r²SCAN+rVV10": {"on_each_member's_sign": {"agree": 4, "disagree": 0}, "on_each_pair's_order": {"agree": 3, "disagree": 0, "too_close_to_tell": 3}, "mean_difference": -0.435, "mean_absolute_difference_as_percent_of_the_mean_size": 11.5, "mean_absolute_difference_in_changes_between_members_as_percent_of_their_mean_size": 32.3}, "HSE06 against r²SCAN+rVV10": {"on_each_member's_sign": {"agree": 4, "disagree": 0}, "on_each_pair's_order": {"agree": 4, "disagree": 0, "too_close_to_tell": 2}, "mean_difference": 1.11, "mean_absolute_difference_as_percent_of_the_mean_size": 29.2, "mean_absolute_difference_in_changes_between_members_as_percent_of_their_mean_size": 9.7}}}, {"quantity": "the barrier to uniform reversal by the tetragonal structure, in meV per formula unit", "methods_and_checks": ["DFT, from structures that the learned potential PET-MAD proposed. Each semilocal functional has its own relaxations, and any other method is a single point on those of r²SCAN+rVV10. A barrier is its top over the starting state, so it leaves out the larger climb from any lower structure on the way. Barriers have no measured values. The nearest checks against measurements follow, for r²SCAN+rVV10. The steepest slope of a uniform reversal's energy against its polarisation, on the route where it's least, against the coercive fields along c of (111) HfO2 films with Ce, Y or Zr: 7.7 times as large on 5 values (mark 50%). This missed our marks. Films switch by nuclei and moving walls."], "members": [{"member": "Hf0.5Zr0.5O2", "r²SCAN+rVV10": 46.5, "r²SCAN": 47.6, "PBEsol": 43.9, "LDA": 39.4, "HSE06": 44.7}, {"member": "HfO2", "r²SCAN+rVV10": 66.4, "r²SCAN": 66.1, "PBEsol": 62.0, "LDA": 60.2, "HSE06": 61.0}, {"member": "ZrO2", "r²SCAN+rVV10": 30.8, "r²SCAN": 30.8, "PBEsol": 30.2, "LDA": 26.2, "HSE06": 30.5}, {"member": "Hf0.25Zr0.75O2", "r²SCAN+rVV10": 36.4, "r²SCAN": 36.6, "PBEsol": 34.9, "LDA": 31.1, "HSE06": 35.2}], "agreement": {"margin": 2.0, "all methods": {"on_each_member's_sign": {"agree": 4, "disagree": 0}, "on_each_pair's_order": {"agree": 6, "disagree": 0}}, "r²SCAN against r²SCAN+rVV10": {"on_each_member's_sign": {"agree": 4, "disagree": 0}, "on_each_pair's_order": {"agree": 6, "disagree": 0}, "mean_difference": 0.25, "mean_absolute_difference_as_percent_of_the_mean_size": 0.9, "mean_absolute_difference_in_changes_between_members_as_percent_of_their_mean_size": 3.8}, "PBEsol against r²SCAN+rVV10": {"on_each_member's_sign": {"agree": 4, "disagree": 0}, "on_each_pair's_order": {"agree": 6, "disagree": 0}, "mean_difference": -2.28, "mean_absolute_difference_as_percent_of_the_mean_size": 5.1, "mean_absolute_difference_in_changes_between_members_as_percent_of_their_mean_size": 10.7}, "LDA against r²SCAN+rVV10": {"on_each_member's_sign": {"agree": 4, "disagree": 0}, "on_each_pair's_order": {"agree": 6, "disagree": 0}, "mean_difference": -5.8, "mean_absolute_difference_as_percent_of_the_mean_size": 12.9, "mean_absolute_difference_in_changes_between_members_as_percent_of_their_mean_size": 7.2}, "HSE06 against r²SCAN+rVV10": {"on_each_member's_sign": {"agree": 4, "disagree": 0}, "on_each_pair's_order": {"agree": 6, "disagree": 0}, "mean_difference": -2.17, "mean_absolute_difference_as_percent_of_the_mean_size": 4.8, "mean_absolute_difference_in_changes_between_members_as_percent_of_their_mean_size": 13.6}}}, {"quantity": "the barrier to uniform reversal across the cation planes, in meV per formula unit", "methods_and_checks": ["DFT, from structures that the learned potential PET-MAD proposed. Each semilocal functional has its own relaxations, and any other method is a single point on those of r²SCAN+rVV10. A barrier is its top over the starting state, so it leaves out the larger climb from any lower structure on the way. Barriers have no measured values. The nearest checks against measurements follow, for r²SCAN+rVV10. The steepest slope of a uniform reversal's energy against its polarisation, on the route where it's least, against the coercive fields along c of (111) HfO2 films with Ce, Y or Zr: 7.7 times as large on 5 values (mark 50%). This missed our marks. Films switch by nuclei and moving walls."], "members": [{"member": "Hf0.5Zr0.5O2", "r²SCAN+rVV10": 146.7, "r²SCAN": 158.2, "PBEsol": 148.8, "LDA": 146.3, "HSE06": 176.8}, {"member": "HfO2", "r²SCAN+rVV10": 164.3, "r²SCAN": 176.0, "PBEsol": 164.8, "LDA": 162.3, "HSE06": 193.0}, {"member": "ZrO2", "r²SCAN+rVV10": 132.9, "r²SCAN": 144.4, "PBEsol": 136.3, "LDA": 134.1, "HSE06": 164.5}, {"member": "Hf0.25Zr0.75O2", "r²SCAN+rVV10": 139.0, "r²SCAN": 150.2, "PBEsol": 141.5, "LDA": 139.5, "HSE06": 169.3}], "agreement": {"margin": 2.0, "all methods": {"on_each_member's_sign": {"agree": 4, "disagree": 0}, "on_each_pair's_order": {"agree": 6, "disagree": 0}}, "r²SCAN against r²SCAN+rVV10": {"on_each_member's_sign": {"agree": 4, "disagree": 0}, "on_each_pair's_order": {"agree": 6, "disagree": 0}, "mean_difference": 11.5, "mean_absolute_difference_as_percent_of_the_mean_size": 7.9, "mean_absolute_difference_in_changes_between_members_as_percent_of_their_mean_size": 1.5}, "PBEsol against r²SCAN+rVV10": {"on_each_member's_sign": {"agree": 4, "disagree": 0}, "on_each_pair's_order": {"agree": 6, "disagree": 0}, "mean_difference": 2.13, "mean_absolute_difference_as_percent_of_the_mean_size": 1.5, "mean_absolute_difference_in_changes_between_members_as_percent_of_their_mean_size": 8.9}, "LDA against r²SCAN+rVV10": {"on_each_member's_sign": {"agree": 4, "disagree": 0}, "on_each_pair's_order": {"agree": 6, "disagree": 0}, "mean_difference": -0.175, "mean_absolute_difference_as_percent_of_the_mean_size": 0.7, "mean_absolute_difference_in_changes_between_members_as_percent_of_their_mean_size": 10.3}, "HSE06 against r²SCAN+rVV10": {"on_each_member's_sign": {"agree": 4, "disagree": 0}, "on_each_pair's_order": {"agree": 6, "disagree": 0}, "mean_difference": 30.2, "mean_absolute_difference_as_percent_of_the_mean_size": 20.7, "mean_absolute_difference_in_changes_between_members_as_percent_of_their_mean_size": 8.7}}}, {"quantity": "the barrier on the lowest free path found, in meV per formula unit", "methods_and_checks": ["DFT, from structures that the learned potential PET-MAD proposed. Each semilocal functional has its own relaxations, and any other method is a single point on those of r²SCAN+rVV10. A barrier is its top over the starting state, so it leaves out the larger climb from any lower structure on the way. On a free path the rows of atoms needn't reverse in step, so its barrier depends on the cell's size. The main method is r²SCAN+rVV10. The other methods have only the saddle that is highest in the main one. Barriers have no measured values. The nearest checks against measurements follow, for r²SCAN+rVV10. The steepest slope of a uniform reversal's energy against its polarisation, on the route where it's least, against the coercive fields along c of (111) HfO2 films with Ce, Y or Zr: 7.7 times as large on 5 values (mark 50%). This missed our marks. Films switch by nuclei and moving walls."], "members": [{"member": "Hf0.5Zr0.5O2", "r²SCAN+rVV10": 40.9, "r²SCAN": 41.2, "PBEsol": 38.3, "LDA": 33.9, "HSE06": 39.0}, {"member": "HfO2", "r²SCAN+rVV10": 51.2, "r²SCAN": 55.7, "PBEsol": 50.5, "LDA": 49.5, "HSE06": 61.5}, {"member": "ZrO2", "r²SCAN+rVV10": 27.5, "r²SCAN": 27.8, "PBEsol": 26.8, "LDA": 22.5, "HSE06": 27.3}, {"member": "Hf0.25Zr0.75O2", "r²SCAN+rVV10": 31.7, "r²SCAN": 31.8, "PBEsol": 30.3, "LDA": 26.4, "HSE06": 30.8}], "agreement": {"margin": 2.0, "all methods": {"on_each_member's_sign": {"agree": 4, "disagree": 0}, "on_each_pair's_order": {"agree": 6, "disagree": 0}}, "r²SCAN against r²SCAN+rVV10": {"on_each_member's_sign": {"agree": 4, "disagree": 0}, "on_each_pair's_order": {"agree": 6, "disagree": 0}, "mean_difference": 1.3, "mean_absolute_difference_as_percent_of_the_mean_size": 3.4, "mean_absolute_difference_in_changes_between_members_as_percent_of_their_mean_size": 16.4}, "PBEsol against r²SCAN+rVV10": {"on_each_member's_sign": {"agree": 4, "disagree": 0}, "on_each_pair's_order": {"agree": 6, "disagree": 0}, "mean_difference": -1.35, "mean_absolute_difference_as_percent_of_the_mean_size": 3.6, "mean_absolute_difference_in_changes_between_members_as_percent_of_their_mean_size": 8.0}, "LDA against r²SCAN+rVV10": {"on_each_member's_sign": {"agree": 4, "disagree": 0}, "on_each_pair's_order": {"agree": 6, "disagree": 0}, "mean_difference": -4.75, "mean_absolute_difference_as_percent_of_the_mean_size": 12.6, "mean_absolute_difference_in_changes_between_members_as_percent_of_their_mean_size": 20.2}, "HSE06 against r²SCAN+rVV10": {"on_each_member's_sign": {"agree": 4, "disagree": 0}, "on_each_pair's_order": {"agree": 6, "disagree": 0}, "mean_difference": 1.83, "mean_absolute_difference_as_percent_of_the_mean_size": 8.8, "mean_absolute_difference_in_changes_between_members_as_percent_of_their_mean_size": 46.5}}}, {"quantity": "the polarisation that reverses by the tetragonal structure, in μC/cm²", "methods_and_checks": ["DFT, from structures that the learned potential PET-MAD proposed. Each semilocal functional has its own relaxations, and any other method is a single point on those of r²SCAN+rVV10. The nearest checks against measurements follow, for r²SCAN+rVV10. The polarisation by the tetragonal route, against spontaneous ones inferred from Y-doped HfO2 films: 12% off on 3 values (mark 20%). This met our marks. That polarisation, against √3 times the remanent one of (111) HfO2 films with Ce, Y or Zr: 2.1 times as large on 5 values (mark 20%); the changes are 46% off; 2 of 2 go the right way. This missed our marks. A remanent value counts only the part of a film that is polar and switches."], "members": [{"member": "Hf0.5Zr0.5O2", "r²SCAN+rVV10": 48.8, "r²SCAN": 47.1, "PBEsol": 49.4, "LDA": 51.2}, {"member": "HfO2", "r²SCAN+rVV10": 49.0, "r²SCAN": 47.5, "PBEsol": 49.5, "LDA": 51.7}, {"member": "ZrO2", "r²SCAN+rVV10": 48.0, "r²SCAN": 46.2, "PBEsol": 48.8, "LDA": 50.2}, {"member": "Hf0.25Zr0.75O2", "r²SCAN+rVV10": 48.4, "r²SCAN": 46.7, "PBEsol": 49.1, "LDA": 50.8}], "agreement": {"margin": 0.3, "all methods": {"on_each_member's_sign": {"agree": 4, "disagree": 0}, "on_each_pair's_order": {"agree": 3, "disagree": 0, "too_close_to_tell": 3}}, "r²SCAN against r²SCAN+rVV10": {"on_each_member's_sign": {"agree": 4, "disagree": 0}, "on_each_pair's_order": {"agree": 5, "disagree": 0, "too_close_to_tell": 1}, "mean_difference": -1.67, "mean_absolute_difference_as_percent_of_the_mean_size": 3.5, "mean_absolute_difference_in_changes_between_members_as_percent_of_their_mean_size": 26.5}, "PBEsol against r²SCAN+rVV10": {"on_each_member's_sign": {"agree": 4, "disagree": 0}, "on_each_pair's_order": {"agree": 3, "disagree": 0, "too_close_to_tell": 3}, "mean_difference": 0.65, "mean_absolute_difference_as_percent_of_the_mean_size": 1.3, "mean_absolute_difference_in_changes_between_members_as_percent_of_their_mean_size": 29.4}, "LDA against r²SCAN+rVV10": {"on_each_member's_sign": {"agree": 4, "disagree": 0}, "on_each_pair's_order": {"agree": 5, "disagree": 0, "too_close_to_tell": 1}, "mean_difference": 2.43, "mean_absolute_difference_as_percent_of_the_mean_size": 5.0, "mean_absolute_difference_in_changes_between_members_as_percent_of_their_mean_size": 44.1}}}, {"quantity": "the polarisation that reverses across the cation planes, in μC/cm²", "methods_and_checks": ["DFT, from structures that the learned potential PET-MAD proposed. Each semilocal functional has its own relaxations, and any other method is a single point on those of r²SCAN+rVV10. The nearest checks against measurements follow, for r²SCAN+rVV10. The polarisation by the tetragonal route, against spontaneous ones inferred from Y-doped HfO2 films: 12% off on 3 values (mark 20%). This met our marks. That polarisation, against √3 times the remanent one of (111) HfO2 films with Ce, Y or Zr: 2.1 times as large on 5 values (mark 20%); the changes are 46% off; 2 of 2 go the right way. This missed our marks. A remanent value counts only the part of a film that is polar and switches."], "members": [{"member": "Hf0.5Zr0.5O2", "r²SCAN+rVV10": 66.4, "r²SCAN": 67.7, "PBEsol": 66.4, "LDA": 66.4}, {"member": "HfO2", "r²SCAN+rVV10": 67.5, "r²SCAN": 68.5, "PBEsol": 67.1, "LDA": 67.0}, {"member": "ZrO2", "r²SCAN+rVV10": 66.6, "r²SCAN": 67.9, "PBEsol": 66.5, "LDA": 66.8}, {"member": "Hf0.25Zr0.75O2", "r²SCAN+rVV10": 66.2, "r²SCAN": 67.5, "PBEsol": 66.2, "LDA": 66.3}], "agreement": {"margin": 0.3, "all methods": {"on_each_member's_sign": {"agree": 4, "disagree": 0}, "on_each_pair's_order": {"agree": 2, "disagree": 0, "too_close_to_tell": 4}}, "r²SCAN against r²SCAN+rVV10": {"on_each_member's_sign": {"agree": 4, "disagree": 0}, "on_each_pair's_order": {"agree": 4, "disagree": 0, "too_close_to_tell": 2}, "mean_difference": 1.23, "mean_absolute_difference_as_percent_of_the_mean_size": 1.8, "mean_absolute_difference_in_changes_between_members_as_percent_of_their_mean_size": 22.0}, "PBEsol against r²SCAN+rVV10": {"on_each_member's_sign": {"agree": 4, "disagree": 0}, "on_each_pair's_order": {"agree": 3, "disagree": 0, "too_close_to_tell": 3}, "mean_difference": -0.125, "mean_absolute_difference_as_percent_of_the_mean_size": 0.2, "mean_absolute_difference_in_changes_between_members_as_percent_of_their_mean_size": 31.7}, "LDA against r²SCAN+rVV10": {"on_each_member's_sign": {"agree": 4, "disagree": 0}, "on_each_pair's_order": {"agree": 3, "disagree": 0, "too_close_to_tell": 3}, "mean_difference": -0.05, "mean_absolute_difference_as_percent_of_the_mean_size": 0.3, "mean_absolute_difference_in_changes_between_members_as_percent_of_their_mean_size": 53.7}}}]}